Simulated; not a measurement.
{"formula": "SrCaSeS", "space_group": "R3m", "property": "relaxed structure and formation energy", "method": {"name": "r²SCAN+rVV10", "program": "dft", "known_error": "On compounds with a large volume per atom in our tests, it missed measured formation enthalpies by 0.06 eV per atom and volumes by 1.7% on average. Its competing phases and elements may have used any of our builds. Put on one zero, their energies agreed within 0.13 meV per atom in nine of ten, but about one magnetic run in fifty ended in another state."}, "notes": ["A learned potential took the relaxation's first steps, and DFT finished it. No distortion of lower symmetry was looked for, except any that an order of spins or orbitals brings, so the crystal may be unstable against one.", "The hull is built from a list of measured and predicted phases of these elements, in the same method. Most of those were relaxed by a learned potential and then loosely by DFT, which in a few left the potential's cell as it was.", "Our list of phases has no other structure of this formula, so none was compared.", "The gap in r²SCAN+rVV10 is typically 20 to 30% too narrow, by our tests."], "structure": {"cell": {"a": 4.212, "c": 20.676}, "sites": [["Sr", "3a", 0, 0, 0], ["Ca", "3a", 0, 0, 0.4944], ["Se", "3a", 0, 0, 0.2425], ["S", "3a", 0, 0, 0.7513]], "relaxed_in": "r²SCAN+rVV10", "before_relaxation": {"source": "a calculated one from the Alexandria database", "space_group": "R3m", "cell": {"a": 4.248, "c": 20.855}, "sites": [["Sr", "3a", 0, 0, 0], ["Ca", "3a", 0, 0, 0.4941], ["Se", "3a", 0, 0, 0.2424], ["S", "3a", 0, 0, 0.751]]}}, "values": {"formation_energy_eV_per_atom": -2.407, "energy_above_hull_meV_per_atom": 30, "cohesive_energy_eV_per_atom": 4.89, "band_gap_eV": 2.56, "gap_is_direct": false, "least_direct_gap_eV": 3.25, "density_g_per_cm3": 3.74, "volume_Å3_per_atom": 26.48, "magnetic_order": "none", "dimensions_of_bonding": 3, "is_polar": true, "nearest_neighbours_Å": {"Ca–S": 2.9, "Ca–Se": 2.96, "Sr–S": 3.0}, "neighbours": {"Sr": "3 S at 3.00 Å and 3 Se at 3.07 Å [SrS₃Se₃ octahedron]", "Ca": "3 S at 2.90 Å and 3 Se at 2.96 Å [CaS₃Se₃ octahedron]", "Se": "3 Ca at 2.96 Å and 3 Sr at 3.07 Å", "S": "3 Ca at 2.90 Å and 3 Sr at 3.00 Å"}, "lowest_mixture_of_other_formulas": [{"formula": "CaS", "space_group": "Fm-3m", "share_of_atoms": 0.5, "formation_energy_eV_per_atom": -2.485, "structure_is_from": "the Materials Project"}, {"formula": "SrSe", "space_group": "Fm-3m", "share_of_atoms": 0.5, "formation_energy_eV_per_atom": -2.388, "structure_is_from": "the Materials Project"}], "energy_above_that_mixture_meV_per_atom": 30}, "notes_on_the_results": {"notes": ["Through its 3 Se and 3 S, Sr shares edges with 6 Sr and 6 Ca, and corners with 6 Ca. Through its 3 Se and 3 S, Ca shares edges with 6 Sr and 6 Ca, and corners with 6 Sr.", "The formation energy is relative to fcc Sr (ferromagnetic in r²SCAN+rVV10, unlike the real metal; the moments lower that metal by about 8 meV per Sr atom), fcc Ca, trigonal Se and orthorhombic S₈.", "No moments survive from a start with parallel spins.", "The band gap is indirect, from Γ to the zone-boundary point k = (0, 0.5, 1). The least direct gap lies at the zone-boundary point k = (0, 0.5, 1). Here k is in the reciprocal axes of the conventional cell."]}, "run_times": {"relaxation_and_ground_state": ["The learned potential PET-MAD, first guess at the structure, which DFT may not use (4 atoms): 13 s on 4 vCPUs (Intel Xeon).", "r²SCAN+rVV10 single point, 2 runs (4 atoms): 9 s (108 k-points, spin-polarised) and 11 s (392 k-points) on 4 vCPUs (AMD EPYC).", "r²SCAN+rVV10 relaxation (4 atoms, 108 k-points, 5 steps): 10 s on 4 vCPUs (AMD EPYC).", "r²SCAN+rVV10 single point with band energies, 2 runs (4 atoms, 108 k-points): 9 s (bands at 8 k-points) and 11 s (bands at 68 k-points) on 4 vCPUs (AMD EPYC).", "Together these used 4.2 vCPU-minutes."]}}